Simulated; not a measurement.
{"material": "amorphous SiO₂/largely crystalline HfO₂ with an oxide layer of 75% Ti and 25% Pm", "family": "dipole layers between amorphous silica and largely crystalline hafnia", "design": {"dopant": "Ti", "codopant": "Pm", "share": 25}, "added_cations_1e14_per_cm2": {"Pm": 1.81, "Ti": 5.44}, "method": "Learned potentials made this structure. NEP89 quenched the two films, and PET-MAD relaxed them, and then, with every mass set to 25 u, melted the middle of the stack at 5000 K, held it at 3200 K for 4.5 ps, cooled it to 1400 K in 9 ps and then to 100 K, and relaxed it. r²SCAN in our DFT code at 500 eV (PAW, Γ point, dipole correction) then relaxed it for up to 12 steps, towards 0.12 eV/Å. Atoms tagged 0 stayed where the potentials put them, and those tagged 2 moved as one body. The undoped stacks' and crystalline oxides' values were calculated beforehand in our DFT code, with the same PAW files. A threshold shift is the vacuum step of a blank, which is the same stack with a layer of HfO₂, less this stack's. The learned potential is poor for open 4f shells, so it melted La in place of Pm, and only the DFT relaxation tells the two apart. There Pm is trivalent, with its 4f electrons held in the core, so their levels are left out of the gap.", "check_against_measurements": "This method missed its check: for six elements, differences between mean shifts were 0.32 V off, where 0.25 was allowed and predicting no change gives 0.44. That supports a large change's direction, and not its size. The other quantities are unchecked. No measured shift was compared for Pm. Measured with Ti alone, in other stacks: about +0.25 V for 1 nm of its oxide (Maeng et al., Applied Physics Letters 96, 082905, 2010).", "limits": "There is no silicon channel, gate metal or fixed charge, and the layer was put at the interface by hand. The potentials have no explicit long-range electrostatics. PET-MAD's energies favour large dipoles more than r²SCAN's do, so it probably exaggerates differences between layers. The slab's free faces can set its gap. The melt's height is fixed by an assumed volume for each oxide, which the added thickness mostly repeats.", "note": "This is one small glass. Its step scatters from glass to glass by 0.6 to 1.2 V, depending on the layer, so only the mean of many is a prediction. A state's shares are as our DFT code divides it among the atoms, and another division would give other shares.", "caution": "Some of these results are doubtful; see the notes after them.", "zero_of_the_shifts": "The blank only adds HfO₂ to HfO₂, which should shift nothing, yet its vacuum step lies 0.26 ± 0.05 V from that of the stack with no layer, for an unknown cause. So the zero of these shifts is unsure by about that much, and those from the blank were mostly more negative than the measured ones. This layer's mean shift is negative from the blank and positive from the stack with no layer, so the calculation doesn't show which way it moves a threshold.", "threshold_shift_of_all_cells_V": {"mean": -0.133, "standard_error": 0.073, "cells": 127, "mean_from_the_stack_with_no_layer": 0.135}, "r2SCAN": {"vacuum_step_hafnia_less_silica_eV": -1.686, "slab_gap_eV": 3.227, "highest_filled_state_shares": {"Si": 0.0, "O": 0.96, "Hf": 0.04, "Ti": 0.0, "Pm": 0.0}, "lowest_empty_state_shares": {"Si": 0.0, "O": 0.19, "Hf": 0.03, "Ti": 0.77, "Pm": 0.0}, "threshold_shift_V": 0.059, "largest_force_left_eV_per_angstrom": 0.045, "dopants": {"Pm": {"effective_coordination_number": 6.1, "oxygen_bond_angstrom": 2.399, "share_of_its_oxygens_on_Si": 0.38, "share_of_its_oxygens_on_Hf": 0.62}, "Ti": {"effective_coordination_number": 4.89, "oxygen_bond_angstrom": 1.906, "share_of_its_oxygens_on_Si": 0.4, "share_of_its_oxygens_on_Hf": 0.52}}, "Si_O_Si_bridges": 40, "oxygens_on_one_Si": 16, "O_O_bonds": 0}, "structure_from_the_learned_potentials": {"cell_angstrom": [10.5, 10.5, 29.0], "elements": "Si Si O O Si O O Si O Si Si Si O O O O Si Si O O O O Si O O O O O Si O Si O O O O O Si O Si O Si O O O O O O O O O Si O Si Si Si Si O Si O O O O O Si Si O O O O O O Si O O O O O O Hf O O O O O Hf O O Hf O Hf O O Hf O O O Hf Hf O Hf Hf O O Hf O O O O Hf Hf O Hf Hf Hf O O O O Hf O O O O O O O Hf O Hf Hf O O Hf O O O O Hf Hf Hf O Hf O O Ti Pm Pm O O Ti O O O O O O Ti O O Ti O Ti O O O O Ti", "tags": "10011110111001011101001010100101101010011100011111101000111000010011101011221221211222222111112112122221121222212121111222111111212221212121112211111111111111111111111", "positions_angstrom": [[9.402, 5.289, 14.046], [10.06, 7.42, 6.264], [2.42, 7.739, 7.402], [3.788, 8.092, 9.677], [10.274, 10.257, 13.451], [0.491, 3.372, 9.374], [6.095, 5.631, 10.051], [6.4, 3.985, 6.81], [5.611, 10.309, 10.613], [4.927, 10.278, 12.079], [7.972, 2.359, 11.55], [7.18, 6.887, 5.957], [9.618, 8.591, 7.316], [4.179, 1.229, 12.36], [2.889, 2.609, 8.326], [0.591, 9.415, 9.749], [0.362, 3.615, 10.958], [7.314, 4.662, 9.585], [6.654, 5.325, 5.868], [0.342, 5.204, 11.184], [2.307, 5.9, 5.606], [6.117, 7.909, 5.227], [4.884, 5.137, 11.038], [0.992, 3.598, 6.8], [4.025, 4.214, 10.003], [8.722, 7.001, 5.398], [9.669, 7.534, 10.83], [6.251, 1.048, 8.374], [8.091, 9.01, 7.68], [5.217, 4.32, 12.365], [3.432, 8.661, 8.252], [2.106, 0.76, 10.546], [0.078, 10.018, 15.051], [0.709, 1.144, 8.248], [7.191, 3.396, 10.57], [4.889, 4.062, 7.38], [9.441, 5.99, 11.164], [2.571, 5.163, 8.081], [4.986, 8.916, 5.852], [1.804, 7.593, 11.242], [1.53, 0.1, 9.168], [0.234, 9.09, 12.49], [0.806, 8.001, 5.36], [0.138, 6.085, 7.024], [6.625, 2.439, 6.229], [7.193, 2.184, 12.976], [7.924, 1.024, 10.62], [8.738, 5.662, 12.602], [8.591, 4.168, 14.924], [8.666, 5.444, 9.884], [3.394, 7.795, 11.196], [2.778, 10.134, 8.245], [0.461, 8.448, 11.044], [1.266, 2.675, 8.135], [3.678, 4.028, 8.446], [6.469, 0.862, 6.749], [4.104, 6.435, 11.611], [3.928, 5.868, 16.535], [2.741, 2.495, 14.28], [7.447, 4.266, 8.009], [7.717, 10.283, 6.693], [4.834, 8.659, 7.458], [3.55, 8.438, 5.165], [6.865, 0.25, 9.688], [1.484, 5.181, 6.855], [7.299, 7.582, 7.443], [1.746, 3.173, 11.698], [7.724, 9.472, 9.171], [9.554, 2.862, 11.603], [5.354, 0.035, 5.824], [0.469, 4.746, 13.834], [2.321, 7.546, 5.787], [4.217, 7.45, 16.231], [3.298, 4.92, 15.368], [3.711, 4.387, 23.784], [6.156, 7.881, 23.831], [5.458, 5.392, 16.937], [6.476, 6.129, 22.019], [7.593, 0.881, 22.299], [2.532, 4.477, 20.174], [3.755, 6.126, 21.823], [7.641, 10.094, 18.007], [2.702, 7.82, 20.261], [9.01, 9.629, 21.822], [7.593, 4.38, 22.305], [8.964, 7.881, 23.78], [3.71, 0.882, 23.774], [2.344, 7.878, 22.301], [6.151, 0.876, 23.824], [1.208, 4.359, 18.574], [6.06, 1.318, 15.589], [7.796, 5.856, 18.097], [9.27, 2.874, 16.298], [0.18, 6.298, 18.583], [8.958, 0.883, 23.776], [5.084, 7.758, 19.248], [8.979, 9.904, 19.6], [10.258, 6.129, 23.408], [7.867, 0.964, 20.194], [2.344, 4.38, 22.305], [5.009, 9.627, 23.403], [6.475, 2.631, 22.017], [1.23, 9.63, 22.021], [6.466, 4.301, 18.383], [10.275, 4.304, 20.008], [6.155, 4.376, 23.835], [0.527, 2.5, 15.401], [9.003, 2.634, 21.823], [5.007, 6.128, 23.411], [2.341, 0.881, 22.304], [3.754, 2.637, 21.825], [9.023, 6.03, 19.691], [7.596, 7.879, 22.305], [3.944, 2.576, 19.651], [1.225, 6.128, 22.014], [2.61, 0.859, 20.184], [2.34, 2.581, 18.431], [8.319, 7.954, 20.034], [9.125, 2.614, 19.709], [8.962, 4.387, 23.781], [3.757, 9.627, 21.819], [1.224, 2.63, 22.014], [10.44, 0.966, 19.947], [7.546, 9.38, 15.434], [5.056, 4.49, 19.78], [10.374, 2.763, 18.035], [0.073, 6.854, 16.598], [5.973, 10.095, 13.281], [10.257, 9.628, 23.41], [3.825, 6.222, 19.758], [0.906, 7.877, 23.831], [0.9, 0.881, 23.832], [5.006, 2.629, 23.41], [5.156, 2.731, 17.932], [0.905, 4.377, 23.831], [7.754, 4.304, 20.14], [3.714, 7.88, 23.773], [3.97, 9.511, 19.666], [10.255, 2.63, 23.408], [3.061, 9.219, 16.46], [8.628, 1.125, 15.83], [6.095, 0.93, 17.6], [6.48, 9.628, 22.011], [9.004, 6.131, 21.822], [9.19, 9.862, 16.437], [5.172, 3.021, 14.06], [6.594, 7.845, 17.212], [1.589, 7.926, 16.242], [2.416, 9.616, 18.445], [1.609, 3.997, 14.972], [5.063, 0.794, 19.524], [4.883, 9.808, 17.396], [3.001, 5.694, 17.909], [0.765, 4.811, 16.517], [10.269, 10.219, 17.939], [3.007, 10.166, 14.716], [1.395, 0.811, 18.649], [0.938, 0.895, 13.153], [9.078, 8.11, 17.081], [1.794, 0.979, 15.01], [3.848, 9.065, 12.094], [2.356, 1.572, 12.108], [9.523, 6.611, 14.93], [7.794, 2.75, 17.934], [1.972, 0.684, 16.762], [8.766, 0.162, 13.244], [7.248, 0.339, 14.338]]}, "structure_after_r2SCAN": {"cell_angstrom": [10.5, 10.5, 29.0], "elements": "Si Si O O Si O O Si O Si Si Si O O O O Si Si O O O O Si O O O O O Si O Si O O O O O Si O Si O Si O O O O O O O O O Si O Si Si Si Si O Si O O O O O Si Si O O O O O O Si O O O O O O Hf O O O O O Hf O O Hf O Hf O O Hf O O O Hf Hf O Hf Hf O O Hf O O O O Hf Hf O Hf Hf Hf O O O O Hf O O O O O O O Hf O Hf Hf O O Hf O O O O Hf Hf Hf O Hf O O Ti Pm Pm O O Ti O O O O O O Ti O O Ti O Ti O O O O Ti", "tags": "10011110111001011101001010100101101010011100011111101000111000010011101011221221211222222111112112122221121222212121111222111111212221212121112211111111111111111111111", "positions_angstrom": [[9.76, 5.554, 14.033], [10.06, 7.42, 6.264], [2.42, 7.739, 7.402], [3.778, 8.164, 9.704], [10.525, 10.527, 13.49], [0.489, 3.39, 9.352], [6.085, 5.687, 9.95], [6.4, 3.985, 6.81], [5.73, 10.353, 10.649], [5.087, 10.361, 12.128], [8.095, 2.457, 11.515], [7.18, 6.887, 5.957], [9.618, 8.591, 7.316], [4.357, 1.339, 12.342], [2.889, 2.609, 8.326], [0.668, 9.466, 9.817], [0.439, 3.705, 10.922], [7.363, 4.775, 9.554], [6.654, 5.325, 5.868], [0.389, 5.301, 11.055], [2.307, 5.9, 5.606], [6.117, 7.909, 5.227], [4.918, 5.199, 10.986], [0.992, 3.598, 6.8], [4.042, 4.235, 9.997], [8.722, 7.001, 5.398], [9.755, 7.672, 10.978], [6.251, 1.048, 8.374], [8.091, 9.01, 7.68], [5.336, 4.401, 12.286], [3.432, 8.661, 8.252], [2.196, 0.856, 10.51], [0.379, 10.354, 15.084], [0.709, 1.144, 8.248], [7.344, 3.535, 10.572], [4.889, 4.062, 7.38], [9.505, 6.11, 11.153], [2.571, 5.163, 8.081], [4.986, 8.916, 5.852], [1.896, 7.702, 11.396], [1.566, 0.137, 9.176], [0.395, 9.315, 12.553], [0.806, 8.001, 5.36], [0.138, 6.085, 7.024], [6.625, 2.439, 6.229], [7.321, 2.303, 12.944], [8.004, 1.13, 10.571], [8.931, 5.752, 12.642], [8.997, 4.491, 15.014], [8.644, 5.675, 9.88], [3.483, 7.885, 11.249], [2.778, 10.134, 8.245], [0.564, 8.562, 11.156], [1.266, 2.675, 8.135], [3.678, 4.028, 8.446], [6.469, 0.862, 6.749], [4.17, 6.497, 11.599], [4.382, 6.207, 16.493], [3.032, 2.784, 14.208], [7.447, 4.266, 8.009], [7.717, 10.283, 6.693], [4.834, 8.659, 7.458], [3.55, 8.438, 5.165], [6.939, 0.301, 9.683], [1.484, 5.181, 6.855], [7.299, 7.582, 7.443], [1.865, 3.325, 11.615], [7.776, 9.506, 9.172], [9.678, 2.934, 11.622], [5.354, 0.035, 5.824], [0.824, 5.01, 13.764], [2.321, 7.546, 5.787], [4.64, 7.805, 16.192], [3.752, 5.202, 15.364], [4.263, 4.8, 23.764], [6.708, 8.294, 23.812], [5.919, 5.807, 16.948], [7.028, 6.542, 22.0], [8.145, 1.294, 22.28], [3.028, 4.881, 20.14], [4.307, 6.539, 21.803], [8.035, 10.392, 18.056], [3.217, 8.224, 20.233], [9.562, 10.042, 21.803], [8.145, 4.793, 22.286], [9.516, 8.294, 23.76], [4.262, 1.295, 23.755], [2.896, 8.291, 22.281], [6.703, 1.29, 23.804], [1.695, 4.754, 18.523], [6.326, 1.621, 15.549], [8.214, 6.299, 18.116], [9.669, 3.164, 16.316], [0.623, 6.679, 18.497], [9.509, 1.296, 23.756], [5.578, 8.135, 19.201], [9.442, 10.289, 19.604], [10.81, 6.542, 23.389], [8.382, 1.379, 20.177], [2.896, 4.793, 22.286], [5.561, 10.04, 23.383], [7.027, 3.044, 21.997], [1.782, 10.043, 22.002], [6.95, 4.7, 18.373], [10.787, 4.711, 19.967], [6.707, 4.789, 23.815], [0.894, 2.837, 15.367], [9.555, 3.047, 21.803], [5.558, 6.54, 23.391], [2.893, 1.294, 22.284], [4.306, 3.05, 21.805], [9.51, 6.436, 19.659], [8.148, 8.292, 22.285], [4.44, 2.977, 19.619], [1.777, 6.541, 21.994], [3.128, 1.266, 20.158], [2.832, 2.97, 18.406], [8.83, 8.35, 20.049], [9.634, 3.02, 19.693], [9.514, 4.8, 23.761], [4.309, 10.04, 21.799], [1.776, 3.042, 21.994], [10.955, 1.356, 19.929], [7.781, 9.694, 15.504], [5.557, 4.894, 19.767], [10.866, 3.123, 18.008], [0.471, 7.214, 16.513], [6.169, 10.247, 13.314], [10.808, 10.041, 23.39], [4.315, 6.612, 19.727], [1.458, 8.29, 23.811], [1.452, 1.294, 23.813], [5.558, 3.042, 23.39], [5.653, 3.111, 17.918], [1.456, 4.79, 23.811], [8.269, 4.705, 20.12], [4.265, 8.293, 23.754], [4.45, 9.908, 19.614], [10.807, 3.043, 23.388], [3.48, 9.566, 16.447], [8.885, 1.451, 15.89], [6.543, 1.278, 17.564], [7.032, 10.041, 21.992], [9.555, 6.544, 21.803], [9.5, 10.2, 16.491], [5.335, 3.076, 13.931], [6.964, 8.191, 17.221], [1.99, 8.306, 16.236], [2.854, 10.017, 18.436], [1.994, 4.325, 14.922], [5.562, 1.182, 19.482], [5.301, 10.156, 17.417], [3.461, 6.065, 17.878], [1.206, 5.18, 16.453], [10.639, 10.576, 17.924], [3.36, 10.499, 14.701], [1.86, 1.22, 18.634], [1.204, 1.132, 13.142], [9.439, 8.423, 16.988], [2.099, 1.274, 14.988], [4.017, 9.135, 12.144], [2.549, 1.745, 11.996], [9.974, 6.931, 14.809], [8.278, 3.142, 17.958], [2.338, 1.05, 16.738], [9.02, 0.452, 13.301], [7.456, 0.568, 14.335]]}, "notes_on_the_results": {"known_limit": "Where our DFT code holds a lanthanide's 4f shell in the core, it uses pslibrary's PAW files with an added f projector. That projector was set by agreement with VASP, so a repeat in VASP isn't wholly independent. "}, "run_times": ["melt and quench of 2 cells with the learned potential PET-MAD, 64 runs (167 atoms): 2,032 to 8,424 s each on 4 vCPUs (AMD EPYC, Intel Xeon).", "r²SCAN relaxation in our DFT code, 128 runs (167 atoms): 123 to 1,285 s each on 16 vCPUs (AMD EPYC, Intel Xeon).", "HSE06 single point in our DFT code, 4 runs (167 atoms): 502 to 1,219 s each on 16 vCPUs (AMD EPYC, Intel Xeon)."]}